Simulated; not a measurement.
{"formula": "La2Cu2O2SeS", "space_group": "P4mm", "property": "Seebeck coefficient against doping and temperature", "of": {"carriers": "electrons"}, "method": {"name": "Boltzmann equation at a constant relaxation time, on r²SCAN's bands with spin–orbit coupling", "program": "The DFT code and BoltzTraP2 26.3.1", "known_error": "In our only tests with gaps over 1 eV in r²SCAN, on three oxides and TiCoSb, whose gaps reach 2.2 eV, it fell short of all 14 measured coefficients, typically by a third. Our checks add no k-points between the lines that a note describes, so a value can occasionally be off by several times what they show, above all where many bands cross near an edge, as in a supercell."}, "notes": ["Each mass is that of one parabolic band with as many electrons and the same conductivity or Seebeck coefficient.", "The values without an axis are for grains of all orientations side by side.", "While one sign of carrier conducts, the coefficient depends on how the relaxation time changes with energy, and not on its length. The second set of values has scattering in proportion to the density of states, which in doped crystals missed measurements by more, nearly always falling short, and sometimes had the wrong sign.", "Doping only moves the Fermi level in the static crystal's bands, which is crude at 10²¹ per cm³. Phonon drag and polarons are left out, and whether the crystal can be so doped or so heated isn't calculated.", "The remaining notes are on the crystal's structure and ground state.", "r²SCAN binds monovalent Cu in oxides too weakly against divalent Cu and the metal, by about 0.1 eV for each Cu atom in our test against measurement. So it makes Cu₂O unstable against CuO and Cu, though the real one is stable.", "r²SCAN puts Cu's and Ag's filled d levels too high, so such a compound's gap is typically 0.6 to 1.1 eV too narrow, and can close."], "caution": "Some of these results are doubtful; see the notes after them.", "structure": {"cell": {"a": 4.017, "c": 8.691}, "sites": [["La", "1a", 0, 0, 0], ["La", "1b", 0.5, 0.5, 0.2883], ["Cu", "2c", 0.5, 0, 0.6621], ["O", "2c", 0.5, 0, 0.1439], ["Se", "1a", 0, 0, 0.485], ["S", "1b", 0.5, 0.5, 0.8097]], "relaxed_in": "r²SCAN", "starting_structure": "a calculated one from the Materials Project"}, "values": {"net_doping_per_cm3": [1e+18, 1e+19, 1e+20, 1e+21], "seebeck_coefficient_microvolt_per_K": {"300 K": [-476, -281, -110, -29], "600 K": [-560, -363, -173, -65], "900 K": [-614, -416, -225, -100]}, "seebeck_coefficient_with_scattering_by_density_of_states_microvolt_per_K": {"300 K": [-426, -234, -81, 7], "600 K": [-516, -320, -137, 9], "900 K": [-563, -365, -173, -7]}, "seebeck_coefficient_by_axis_microvolt_per_K": {"a": {"300 K": [-477, -283, -111, -28], "600 K": [-561, -364, -174, -64], "900 K": [-615, -417, -225, -98]}, "c": {"300 K": [-450, -254, -73, -52], "600 K": [-526, -328, -144, -98], "900 K": [-602, -405, -225, -163]}}, "conductivity_over_relaxation_time_1e18_per_ohm_m_s": {"300 K": [0.044, 0.44, 4.2, 27], "600 K": [0.04, 0.4, 3.8, 26], "900 K": [0.036, 0.36, 3.4, 24]}, "conductivity_over_relaxation_time_by_axis_1e18_per_ohm_m_s": {"a": {"300 K": [0.063, 0.62, 6.0, 39], "600 K": [0.058, 0.58, 5.6, 38], "900 K": [0.052, 0.52, 5.0, 35]}, "c": {"300 K": [0.0069, 0.068, 0.49, 3.1], "600 K": [0.0049, 0.048, 0.39, 2.9], "900 K": [0.0039, 0.038, 0.34, 2.8]}}, "undoped_seebeck_coefficient_microvolt_per_K": {"900 K": -374}, "undoped_seebeck_coefficient_with_scattering_by_density_of_states_microvolt_per_K": {"900 K": -860}, "undoped_seebeck_coefficient_by_axis_microvolt_per_K": {"a": {"900 K": -381}, "c": {"900 K": -212}}, "undoped_conductivity_over_relaxation_time_1e18_per_ohm_m_s": {"900 K": 7.5e-05}, "undoped_conductivity_over_relaxation_time_by_axis_1e18_per_ohm_m_s": {"a": {"900 K": 0.00011}, "c": {"900 K": 9e-06}}, "undoped_carriers_of_each_sign_per_cm3": {"900 K": 1400000000000000.0}, "fermi_level_above_the_conduction_band_bottom_eV": {"300 K": [-0.08, -0.02, 0.08, 0.38], "600 K": [-0.21, -0.09, 0.05, 0.35], "900 K": [-0.37, -0.19, 0.01, 0.31]}, "conductivity_mass_in_electron_masses": {"300 K": [0.64, 0.64, 0.68, 1.0], "600 K": [0.7, 0.7, 0.73, 1.1], "900 K": [0.78, 0.78, 0.82, 1.2]}, "seebeck_mass_in_electron_masses": {"300 K": [0.87, 0.88, 0.87, 0.97], "600 K": [0.84, 0.84, 0.82, 1.1], "900 K": [0.85, 0.85, 0.85, 1.2]}, "highest_power_factor_over_relaxation_time_1e10_W_per_m_K2_s": {"300 K": 5.3, "600 K": 12, "900 K": 24}, "doping_at_that_power_factor_per_cm3": {"300 K": 6e+19, "600 K": 1e+20, "900 K": 1e+21}, "seebeck_coefficient_at_that_power_factor_microvolt_per_K": {"300 K": -143, "600 K": -162, "900 K": -100}, "gap_of_these_bands_eV": 1.85}, "ground_state": {"method": "r²SCAN", "program": "dft", "energy_above_hull_meV_per_atom": 1, "magnetic_order": "none"}, "notes_on_the_results": {"notes": ["The bands have a gap of 1.85 eV, against a gap of 1.88 eV without spin–orbit coupling. r²SCAN puts empty f bands too low and filled ones too high, so these results would be unreliable if the narrow f bands of La lay near a band edge, which this calculation doesn't tell.", "Within 0.3 eV of their bottom, the conduction bands have minima at Γ (one valley) and at Γ (one valley, 0.28 eV higher).", "The sums count the calculated bands' states within 1.2 eV of the band edges, with BoltzTraP2's limit on the Fermi function's argument (fd._FD_XMAX) set to 60. For the second set, our script finds the mean squared velocity at each energy in bins of 0.005 meV, on up to eight randomly shifted k-meshes.", "BoltzTraP2 interpolated the bands from 283 k-points that symmetry leaves distinct, and misses further points near the edges by about 1 meV. The crystal's lattice planes lie up to 8.7 Å apart, so each k-point near a band edge was put on a line of 12 across the zone, at right angles to those planes. As a check, the sums were repeated with lines of half as many, and with a Fourier series that is smoother from one line to the next, each time with other random shifts. That changes the given tables of Seebeck coefficients and conductivities by 2% or less, with a coefficient's size taken as at least 86 μV/K and at most 500.", "The undoped values hang on the gap, and the coefficient above all on the assumption that electrons and holes have the same relaxation time. At 900 K they hold only for a perfect crystal, since a real one's defects can outnumber so few carriers. At 300 and 600 K so few carriers cross the gap that they aren't given.", "The highest power factor is sought among the dopings of 10¹⁷ to 10²¹ per cm³ that give the coefficient the carriers' own sign, and leave the Fermi level within 0.5 eV of the gap. At 900 K it is still rising at one of those limits."]}, "run_times": {"this_property": ["r²SCAN+SOC single point with band energies, 3 runs (8 atoms, 64 k-points): from 11 s (bands at 40 k-points) to 16 s (bands at 50 k-points) on 16 vCPUs (AMD EPYC), summing to 42 s.", "r²SCAN+SOC single point with band energies (8 atoms, 64 k-points, bands at 166 k-points): 5.0 min on 4 vCPUs (Intel Xeon).", "BoltzTraP2, band interpolation and Boltzmann transport, 3 runs (8 atoms, 16 bands): from 23 s to 27 s (both of those: 283 irreducible k-points) on 4 vCPUs (AMD EPYC), summing to 75 s.", "BoltzTraP2, band interpolation and search for valleys (8 atoms, 16 bands, 123 irreducible k-points): 4 s on 4 vCPUs (Intel Xeon).", "Together these used 36 vCPU-minutes."]}}